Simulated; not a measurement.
{"formula": "Sn3Ge", "space_group": "P-4m2", "property": "lattice thermal conductivity", "of": {"temperature_K": 600}, "method": {"name": "the phonons' Boltzmann equation with three-phonon, four-phonon and isotope scattering but none by electrons, and wave-like tunnelling between branches, on forces from r²SCAN", "program": "The DFT code, phono3py 4.13 and FourPhonon 1.3, with our own scripts for the force constants", "known_error": "In our test of r²SCAN near 300 K on 44 crystals that are bonded in three dimensions, it lay typically 13% above single crystals' measured values and 50% above polycrystals', and one in ten was off by a factor of 2. None of those was a metal or a magnet, or held hydrogen."}, "notes": ["The conductivity is the ordered model's. Scattering by disorder is left out, so the disordered alloy's may be several times lower, above all where it mixes unlike masses.", "The conductivity is a mean over directions, for the perfect lattice as it is at 0 K, whether or not that survives to this temperature.", "The force constants were fitted to the forces in 128 randomly displaced supercells, without the long-range forces of Born charges, which need a gap.", "In r²SCAN the crystal has no gap, or one of under 0.1 eV. Heat that electrons carry, which is most of a good metal's, is left out, and so is their scattering of phonons. In our test, InAs, InSb and black phosphorus, whose calculated gaps are under 0.1 eV, came within 13% of their measured conductivities. Cu, TiC and θ-TaN came within 15% of the lattice's part in published calculations that have that scattering, but W was 4 times as high. Al was about 2 to 3.5 times as high as published even without it. TiN, HfN, TaC and NbC, which were checked for their high values, were 4 to 9 times as high as published lattice parts.", "The strongest bonds set the cubic forces' share, which says little of a loosely held atom.", "The carriers' medians are weighted by the heat that each mode carries, and that of the free path needn't be the product of the other two. These medians follow whichever modes still carry the heat, so more scattering can raise them.", "Branches are counted from the lowest at each wavevector.", "The phonons' mesh has 3,757 wavevectors, and a listed mode's share of the heat is that of all its equivalent wavevectors together. The modes nearest Γ also stand for the longer waves that the mesh misses, so their shares, and those of the lowest frequencies, depend on the mesh. The four-phonon rates are sampled at random, so the lifetime and share of a mode that is scattered mostly that way can be far off.", "Tunnelling between branches is in the conductivity, and is left out of the shares of the heat and of the medians. Tunnelling isn't calculated again for any figure in grains, with one isotope or without four-phonon scattering.", "The grains' walls are taken to scatter every phonon.", "The heat capacity and the diffusivity too are the vibrations' alone.", "The supercells' electrons are smeared by 0.2 eV, which weakens any anomaly that comes from the Fermi surface.", "Wavevectors q are in the reciprocal axes of the conventional cell.", "The values leave out spin–orbit coupling.", "The remaining notes are on the crystal's structure and ground state.", "r²SCAN puts grey tin, the reference for Sn, about 0.1 eV per atom too far below white tin, the metal (against the real difference in Mehl et al., arXiv:2010.07168). So a metal's formation energy can be about 0.1 eV too high for each Sn atom, as our fit to measured intermetallics also finds, with a wide scatter. That changes its energy above the hull only where elemental Sn is a competing phase."], "structure": {"cell": {"a": 4.486, "c": 6.37}, "sites": [["Sn", "1a", 0, 0, 0], ["Sn", "2g", 0, 0.5, 0.266], ["Ge", "1c", 0.5, 0.5, 0.5]], "relaxed_in": "r²SCAN", "starting_structure": "an ordered model of a disordered alloy, made by putting other elements into a structure from the Materials Project or the Crystallography Open Database and relaxing it with the learned potential PET-OMat"}, "values": {"conductivity_W_per_m_K": 8.1, "conductivity_by_axis_W_per_m_K": {"a": 8.4, "b": 8.4, "c": 7.4}, "isotopically_pure_conductivity_W_per_m_K": 8.3, "conductivity_in_100_nm_grains_W_per_m_K": 3.9, "lattice_thermal_diffusivity_mm2_per_s": 6.3, "isochoric_heat_capacity_MJ_per_m3_K": 1.28, "heat_carriers": {"median_free_path_nm": 120, "median_speed_km_per_s": 2.0, "median_lifetime_ps": 55, "percent_of_heat_capacity_that_carries_half_the_heat": 0.99}, "frequency_below_which_heat_is_carried_cm-1": {"50%": 34, "90%": 80}, "percent_of_heat_by_frequency_cm-1": {"0 to 20": 26, "20 to 40": 35, "40 to 60": 22, "60 to 80": 8, "80 to 100": 4, "100 to 120": 3, "over 120": 4}, "percent_of_heat_by_branch": {"1": 28, "2": 26, "3": 25, "4": 7, "5": 12, "6": 2, "7 to 12": 1}, "modes_that_carry_the_most_heat": [{"branch": 3, "at": "q = (1/17, 0, 0)", "equivalent_wavevectors": 4, "frequency_cm-1": 17, "speed_km_per_s": 3.9, "lifetime_ps": 310, "percent_of_heat": 3.9}, {"branch": 3, "at": "q = (1/17, 0, 1/13)", "equivalent_wavevectors": 8, "frequency_cm-1": 25, "speed_km_per_s": 4.1, "lifetime_ps": 140, "percent_of_heat": 3.2}, {"branch": 1, "at": "q = (1/17, 0, 1/13)", "equivalent_wavevectors": 8, "frequency_cm-1": 11, "speed_km_per_s": 1.9, "lifetime_ps": 530, "percent_of_heat": 2.5}, {"branch": 1, "at": "q = (1/17, 0, 0)", "equivalent_wavevectors": 4, "frequency_cm-1": 8, "speed_km_per_s": 1.8, "lifetime_ps": 860, "percent_of_heat": 2.4}, {"branch": 2, "at": "q = (1/17, 0, 1/13)", "equivalent_wavevectors": 8, "frequency_cm-1": 12, "speed_km_per_s": 2.0, "lifetime_ps": 380, "percent_of_heat": 2.1}, {"branch": 3, "at": "q = (1/17, 1/17, 1/13)", "equivalent_wavevectors": 8, "frequency_cm-1": 29, "speed_km_per_s": 3.8, "lifetime_ps": 110, "percent_of_heat": 1.9}, {"branch": 3, "at": "q = (0, 0, 1/13)", "equivalent_wavevectors": 2, "frequency_cm-1": 15, "speed_km_per_s": 3.7, "lifetime_ps": 360, "percent_of_heat": 1.8}, {"branch": 2, "at": "q = (1/17, 0, 0)", "equivalent_wavevectors": 4, "frequency_cm-1": 11, "speed_km_per_s": 2.5, "lifetime_ps": 350, "percent_of_heat": 1.7}], "heat_capacity_weighted_anharmonic_linewidth_percent_of_frequency": 1.6, "cubic_forces_at_classical_thermal_displacements_percent_of_harmonic": 23, "four_phonon_percent_of_heat_carrying_phonons_scattering": 25, "tunnelling_percent_of_conductivity": 1}, "ground_state": {"method": "r²SCAN", "program": "dft", "energy_above_hull_meV_per_atom": 40, "magnetic_order": "none"}, "notes_on_the_results": {"notes": ["The conductivity would be 38% higher without four-phonon scattering, and 1% lower in the relaxation-time approximation.", "Our own correction for the longest sound waves, which phono3py's mesh samples poorly, gives 11% of the conductivity.", "A separate calculation of its harmonic spectrum, by frozen waves, found no imaginary mode at its own wavevectors."]}, "run_times": {"this_property": ["Drawing of randomly displaced supercells: 1 s on 4 vCPUs (AMD EPYC).", "r²SCAN single point, 120 runs: from 9 s (28 atoms, 16 k-points) to 52 s (32 atoms, 4×4×4 k-mesh) on 16 vCPUs (AMD EPYC), summing to 33 min.", "r²SCAN single point, 12 runs (16 atoms): from 19 s (3×3×3 k-mesh) to 29 s (36 k-points) on 4 vCPUs (AMD EPYC), summing to 5.2 min.", "phono3py and FourPhonon, phonon Boltzmann transport with three-phonon scattering and randomly sampled four-phonon processes, after a fit of force constants to given forces (4 atoms, 3,757 three-phonon q-points): 2.0 min on 16 vCPUs (AMD EPYC).", "Together these used 9.8 vCPU-hours."]}}